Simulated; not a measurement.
{"formula": "Ti7VN8", "space_group": "Fm-3m", "property": "magnetic moments under pressure", "method": {"name": "r²SCAN, from cells of slightly less and more volume with the shape and atoms relaxed, at 0 K", "program": "dft", "known_error": "In our tests of r²SCAN on three strongly magnetic metals, the net moment's fall with pressure was within 12% of the measured one in two of them, but three times too small in YFe₂, and in 29 crystals whose d ln m/d ln V was 1 or more, another meta-GGA found no magnetic order in half, and typically differed by a factor of two in the rest."}, "notes": ["The remaining notes are on the crystal's structure and ground state.", "r²SCAN can give a metal moments that are too large, or that the real one lacks, and can choose the wrong order."], "values": {"log_moment_slope_with_log_volume": 1.82, "hydrostatic_bulk_modulus_GPa": 288}, "structure": {"cell": {"a": 8.452}, "sites": [["Ti", "4a", 0, 0, 0], ["Ti", "24d", 0, 0.25, 0.25], ["V", "4b", 0.5, 0.5, 0.5], ["N", "8c", 0.25, 0.25, 0.25], ["N", "24e", 0.249, 0, 0]], "relaxed_in": "r²SCAN", "starting_structure": "an ordered model of a disordered alloy, made by putting other elements into a structure from the Materials Project or the Crystallography Open Database and relaxing it with the learned potential PET-OMat"}, "ground_state": {"method": "r²SCAN", "program": "dft", "energy_above_hull_meV_per_atom": 5, "magnetic_order": "ferrimagnetic"}, "notes_on_the_results": {"notes": ["With 2% less and more volume (steps of 0.02 in ln V), and the shape and atoms relaxed, in the same magnetic order, the pressure changes by +6.01 and −5.53 GPa, which is a bulk modulus of 288 GPa.", "The integral of the spin density's size, which is 0.18 μB per atom, changes by −3.71% when squeezed and by +3.58% when stretched, so d ln m/d ln V is 1.82. The net moment changes by −0.020 and +0.017 μB per formula unit."]}, "run_times": {"this_property": ["r²SCAN relaxation in a fixed cell, 3 runs (16 atoms, 9×9×9 k-mesh, spin-polarised, 3 steps): 11 to 14 s each on 16 vCPUs (AMD EPYC), summing to 37 s."]}}